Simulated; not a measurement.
{"formula": "Y3Mg3AgAu2", "space_group": "P-62m", "property": "surface energy and work function", "of": {"face": "(1 0 -1 0)", "terminations": ["Au, with Y at 0.55 Å beneath it as cut", "Mg, with YMgAg at 1.65 Å beneath it as cut"]}, "method": {"name": "r²SCAN on a slab", "program": "dft", "known_error": "In our r²SCAN tests, work functions were 0.2 eV too low on average and up to 0.7 (37 faces of 16 crystals), and five elements' mean surface energies within 21% of measurement; compounds' are untested."}, "notes": ["The surface stress is rough: in our test on one face of a metal, it went from 0.8 to 1.9 N/m with the mesh and the thickness.", "The cut breaks 19.4 Y–Mg (3.27 to 3.43 Å), 9.7 Mg–Au (2.95 Å), 6.5 Y–Au (3.06 Å) and 3.2 Y–Ag (3.20 Å) bonds per nm², for the two new faces together.", "The slab's two sides differ, so its energy and stress are their means, and any pair of numbers is in the order of the terminations.", "The slab is bare and stoichiometric. A learned potential (PET-OMat) chose its cut and starting positions, from which r²SCAN relaxed it, with its middle held. A reconstruction may have been missed, and no other thickness was tried.", "The values leave out spin–orbit coupling."], "structure": {"cell": {"a": 7.694, "c": 4.013}, "sites": [["Y", "3f", 0.4158, 0, 0], ["Mg", "3g", 0.7518, 0, 0.5], ["Ag", "1a", 0, 0, 0], ["Au", "2d", "1/3", "2/3", 0.5]], "relaxed_in": "r²SCAN", "starting_structure": "a calculated one from the Open Quantum Materials Database", "slab": {"atoms": 18, "thickness_A": 13.3, "surface_cell": {"a": 4.01, "b": 7.69, "gamma": 90.0}}}, "values": {"mean_surface_energy_J_per_m2": 1.17, "work_function_eV": [3.58, 3.45], "mean_tensile_surface_stress_averaged_over_directions_N_per_m": 0.4, "outer_atoms_move_out_from_slab_middle_A": [{"Au": -0.28}, {"Mg": -0.07}]}, "ground_state": {"method": "r²SCAN", "program": "dft", "energy_above_hull_meV_per_atom": 0, "magnetic_order": "none"}, "notes_on_the_results": {"notes": ["Another cut of this face gives 1.16 J/m², as the mean of its two sides.", "Another cut of this face gives 1.23 J/m²."]}, "run_times": {"this_property": ["The learned potential PET-OMat, first guess at the structure, which DFT may not use (9 atoms): 11 s on 4 vCPUs (AMD EPYC).", "The learned potential PET-OMat, screening and relaxations of candidate slabs, 3 runs (at most 112 atoms): from 16 s (1 face) to 2.5 min (10 faces) on 16 vCPUs, summing to 3.3 min.", "r²SCAN relaxation in a fixed cell, 6 runs (cell with vacuum): from 21 s (27 atoms, 25 k-points, 4 steps) to 8.3 min (72 atoms, 15 k-points, 7 steps) on 16 vCPUs (Intel Xeon), summing to 14 min.", "r²SCAN single point, 8 runs: from 41 s (27 atoms, 64 k-points, cell with vacuum) to 5.7 min (72 atoms, 28 k-points, cell with vacuum) on 16 vCPUs (Intel Xeon), summing to 19 min.", "r²SCAN single point, 3 runs (9 atoms): from 41 s (1,088 k-points) to 2.5 min (1,176 k-points) on 4 vCPUs (Intel Xeon), summing to 5.5 min.", "Together these used 9.9 vCPU-hours.", "These runs were for 6 cuts of its faces together."]}}